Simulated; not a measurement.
{"formula": "K2Te", "space_group": "Fm-3m", "property": "relaxed structure and ground state", "method": {"name": "BLYP", "program": "dft", "in_general": "The crystal is relaxed with density functional theory in a plane-wave PAW code, using BLYP, a GGA functional, with spin. DFT starts from a learned potential's guess (PET-MAD or PET-OMat) where that lies near the starting structure, and from the starting structure too where the guess goes far. A few collinear magnetic orders are tried wherever a moment survives, and the relaxation keeps the starting symmetry unless such an order lowers it. All this is at 0 K, for perfectly ordered crystals, without zero-point energy, spin–orbit coupling, a Hubbard U or long-range dispersion forces.", "caveats": ["Spin–orbit coupling, which is left out, may narrow this gap. In our tests on 257 tellurides, pooled over methods from PBE and r²SCAN to hybrids and G₀W₀, it took 0.2 eV off the gap in the median, and up to 0.6."]}, "structure": {"cell": {"a": 8.356}, "sites": [["K", "8c", 0.25, 0.25, 0.25], ["Te", "4a", 0, 0, 0]], "relaxed_in": "BLYP", "starting_structure": "a measured one from the Crystallography Open Database", "before_relaxation": {"space_group": "Fm-3m", "cell": {"a": 8.152}, "sites": [["K", "8c", 0.25, 0.25, 0.25], ["Te", "4a", 0, 0, 0]]}}, "values": {"volume_Å3_per_atom": 48.62, "density_g_per_cm3": 2.34, "formation_energy_eV_per_atom": -1.172, "band_gap_eV": 2.06, "least_direct_gap_eV": 2.1, "magnetic_order": "none"}, "measured": ["Measured at an unlisted temperature: a = 8.152 Å (Zintl et al., Zeitschrift für Elektrochemie und angewandte physikalische Chemie 40, 588, 1934; COD 1011377). Cells that old were often given in kX units, and so may be 0.2% too short. The relaxed volume is 7.7% larger."], "notes_on_the_results": {"notes": ["Relaxed K₂Te: space group Fm-3m, 3 atoms in the primitive cell, 48.62 Å³ per atom, 2.34 g/cm³", "Neighbours: K has 4 Te at 3.62 Å [KTe₄ tetrahedron]. Te has 8 K at 3.62 Å [TeK₈ cube].", "Formation energy: −1.172 eV per atom, from bcc K (space group Im-3m) and trigonal Te (space group P3_121).", "Magnetism: no moments survive from a start with parallel spins.", "Band gap (BLYP): 2.06 eV, indirect, from L to Γ. The least direct gap is 2.10 eV, at Γ. Spin–orbit coupling, which is left out, may narrow this gap. In our tests on 257 tellurides, pooled over methods from PBE and r²SCAN to hybrids and G₀W₀, it took 0.2 eV off the gap in the median, and up to 0.6."]}, "run_times": {"this_calculation": ["BLYP single point (3 atoms, 4×4×4 k-mesh, spin-polarised): 3 s on 4 vCPUs (AMD EPYC).", "BLYP relaxation, 2 runs (3 atoms): 3 s (4×4×4 k-mesh, 5 steps) and 4 s (7×7×7 k-mesh, 2 steps) on 4 vCPUs.", "BLYP single point with band energies, 2 runs (3 atoms, 4×4×4 k-mesh): 2 s (bands at 12 k-points) and 3 s (bands at 33 k-points) on 4 vCPUs.", "Together these used 60 vCPU-seconds."]}}